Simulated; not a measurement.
{"formula": "MgAl2O4", "space_group": "R3m", "property": "orbital make-up of the electronic states", "method": {"name": "r²SCAN, with Löwdin's projections of the states", "program": "our DFT code", "known_error": "In our tests on 61 crystals, our DFT code and VASP agreed within 0.05 eV on a centre and 1 point on a share nine times in ten, but another choice of orbitals often changes a share by 10 to 60% of itself, and typically moves a centre by 0.1 eV, or by 0.3 for an early metal's d and 0.7 for a metal's p."}, "notes": ["Our DFT code projects the states on free atoms' orbitals, made orthogonal by Löwdin's method, and our own script averages over energy, so counts and shares are approximate.", "A shell's centre is the mean energy of the middle 80% of its filled states, over all its element's atoms, and its marks are the means around their 10% and 90% points. Its count includes its share of the bonds, so a formally empty shell has one too.", "What a shell has below the lowest energy that is counted, as in the 2s bands of N, O and F, is left out, so its count can be short.", "Energies are from the valence-band top, and states are counted down to −12 eV. A shell may have gaps between its marks, so its centre is a mean and needn't be a level. Weight in a distant band can pull a mark far out, and the centre too.", "The shares of the highest filled and the lowest empty state are means over any states that are degenerate with them. Those within 0.3 eV can differ, since a flatter band nearby can outweigh that state.", "The remaining notes are on the crystal's structure and ground state.", "The gap in r²SCAN is typically 20 to 30% too narrow, by our tests."], "caution": "Some of these results are doubtful; see the notes after them.", "structure": {"cell": {"a": 5.708, "c": 56.065}, "sites": [["Mg", "3a", 0, 0, 0], ["Mg", "3a", 0, 0, 0.0602], ["Mg", "3a", 0, 0, 0.1548], ["Mg", "3a", 0, 0, 0.2488], ["Mg", "3a", 0, 0, 0.3111], ["Mg", "3a", 0, 0, 0.4042], ["Mg", "3a", 0, 0, 0.5617], ["Mg", "3a", 0, 0, 0.8105], ["Al", "3a", 0, 0, 0.4993], ["Al", "3a", 0, 0, 0.6555], ["Al", "3a", 0, 0, 0.7501], ["Al", "3a", 0, 0, 0.9058], ["Al", "9b", 0.1622, 0.8378, 0.1135], ["Al", "9b", 0.1639, 0.8361, 0.3633], ["Al", "9b", 0.1642, 0.8358, 0.8638], ["Al", "9b", 0.1664, 0.8336, 0.6139], ["O", "3a", 0, 0, 0.0952], ["O", "3a", 0, 0, 0.2133], ["O", "3a", 0, 0, 0.3451], ["O", "3a", 0, 0, 0.4665], ["O", "3a", 0, 0, 0.5961], ["O", "3a", 0, 0, 0.7175], ["O", "3a", 0, 0, 0.846], ["O", "3a", 0, 0, 0.9646], ["O", "9b", 0.1459, 0.8541, 0.6772], ["O", "9b", 0.1489, 0.8511, 0.9272], ["O", "9b", 0.1599, 0.8401, 0.428], ["O", "9b", 0.1635, 0.8365, 0.178], ["O", "9b", 0.1794, 0.8206, 0.0478], ["O", "9b", 0.1805, 0.8195, 0.7985], ["O", "9b", 0.1848, 0.8152, 0.2998], ["O", "9b", 0.1856, 0.8144, 0.5502]], "relaxed_in": "r²SCAN", "starting_structure": "a calculated one from the Materials Project"}, "values": {"filled_shells": {"Al 3p": {"electrons_per_atom": 0.7, "centre_eV": -3.76, "lower_mark_eV": -5.3, "upper_mark_eV": -1.8}, "O 2p": {"electrons_per_atom": 5.3, "centre_eV": -2.6, "lower_mark_eV": -5.2, "upper_mark_eV": -0.8}}, "shares_within_0.3_eV_of_the_valence_band_top_percent": {"O 2p": 98, "the rest": 2}, "shares_within_0.3_eV_of_the_conduction_band_bottom_percent": {"Al 3p": 5, "O 2p": 4, "the rest": 91}, "shares_of_the_highest_filled_state_percent": {"O 2p": 98, "the rest": 1}, "shares_of_the_lowest_empty_state_percent": {"Al 3p": 2, "O 2p": 2, "the rest": 96}}, "ground_state": {"method": "r²SCAN", "program": "our DFT code", "energy_above_hull_meV_per_atom": 19, "magnetic_order": "none"}, "notes_on_the_results": {"notes": ["The rest of the states lies in shells that aren't named, such as most elements' outer s, or in no orbital, as between the atoms. At the conduction-band bottom it is so large that the named shells are a poor description. Most metals' empty p shells aren't projected on, so their neighbours' counts and shares take in part of that weight.", "The remaining notes are on the crystal's structure and ground state.", "The crystal lies 19 meV per atom above another structure of this formula, a measured one (COD 9005807) in space group Fd-3m."]}, "run_times": {"this_property": ["Our DFT code, r²SCAN single point with density of states (56 atoms, 5×5×5 k-mesh, 11×11×11 k-mesh for the density of states): 4.3 min on 16 vCPUs (AMD EPYC)."]}}